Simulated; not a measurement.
{"formula": "Ba2Ce(CO3)3F", "space_group": "P2_1/m", "property": "effective masses", "method": {"name": "r²SCAN+U without spin–orbit coupling or phonons, as the bare bands' conductivity masses, averaged over each edge's carriers at 300 K", "program": "The DFT code and BoltzTraP2 26.3.1"}, "notes": ["A carrier's mass is the harmonic mean over directions.", "The distance to the next band is the least at one k-point, among the states within 0.1 eV of the edge.", "A density-of-states mass is that of one band with both spins which would hold as many carriers.", "The moments are held in their order, which a real crystal may have lost at 300 K. Another order, even of nearly the same energy, can halve or double a heavy mass.", "Values are capped at 50 mₑ. A heavier mass is only rough, and the interpolation's noise can make it far too light.", "These masses can depend strongly on the U, and with the same U two codes differed by a quarter in one of our tests. Real carriers in such a crystal may hop as small polarons, which are left out.", "Coordinates of k are in the reciprocal axes of the conventional cell.", "The remaining notes are on the crystal's structure and ground state.", "In our tests on UO₂, CeO₂ and CeF₃, the gap in r²SCAN+U was about 1 to 3 eV too narrow (against the measured gaps in Chen and Kaltsoyannis, J. Phys. Chem. C 126, 11426, 2022; Lukens et al., Chemical Science, 2023; and Itoh et al., Journal of Luminescence, 2009).", "r²SCAN+U can choose the wrong magnetic order, or give one to a crystal that really has none."], "caution": "Some of these results are doubtful; see the notes after them.", "structure": {"cell": {"a": 6.635, "b": 5.103, "c": 13.108, "beta": 102.78}, "sites": [["Ba", "2e", 0.2152, 0.25, 0.4254], ["Ba", "2e", 0.2747, 0.25, 0.0841], ["Ce", "2e", 0.2267, 0.25, 0.7391], ["C", "2e", 0.6679, 0.25, 0.3709], ["C", "2e", 0.7463, 0.25, 0.0729], ["C", "2e", 0.7861, 0.25, 0.7735], ["O", "2e", 0.6103, 0.25, 0.7984], ["O", "2e", 0.8082, 0.25, 0.3159], ["O", "2e", 0.8658, 0.25, 0.0092], ["O", "4f", 0.1206, 0.5336, 0.237], ["O", "4f", 0.3212, 0.5315, 0.8976], ["O", "4f", 0.4017, 0.5302, 0.6049], ["F", "2e", 0.983, 0.25, 0.5718]], "relaxed_in": "r²SCAN+U (U = 1 eV on Ce)", "starting_structure": "a measured one from the Crystallography Open Database"}, "values": {"electron_mass_mₑ": "over 50", "electron_masses_by_direction_mₑ": {"along b": 25, "at 4° from a": "over 50", "at 4° from the normal to the ab plane": "over 50"}, "electron_density_of_states_mass_mₑ": 19, "effective_density_of_conduction_states_at_300_K_per_cm3": 2.1e+21, "conduction_bottom_at": "zone-boundary point k = (0.5, 0, 0)", "distance_to_the_next_conduction_band_of_its_spin_eV": 0.0, "distance_to_the_conduction_bottom_of_the_other_spin_eV": 0.88, "hole_mass_mₑ": "over 50", "hole_masses_by_direction_mₑ": {"along a": "over 50", "along b": "over 50", "normal to the ab plane": "over 50"}, "hole_density_of_states_mass_mₑ": 26, "effective_density_of_valence_states_at_300_K_per_cm3": 3.4e+21, "valence_top_at": "zone-boundary point k = (0.5, 0, −0.5)", "distance_to_the_next_valence_band_of_its_spin_eV": 0.0, "distance_to_the_valence_top_of_the_other_spin_eV": 1.72}, "ground_state": {"method": "r²SCAN+U", "program": "dft", "energy_above_hull_meV_per_atom": 0, "magnetic_order": "ferromagnetic", "kind_of_order_is_decided_in_this_method": false}, "notes_on_the_results": {"notes": ["Electrons, whose edge lies at the zone-boundary point k = (0.5, 0, 0): 25.3 mₑ along b, 860 at 4° from a and 3100 at 4° from the normal to the ab plane, with a harmonic mean of 73. Their density-of-states mass, that of one band with both spins which would hold as many carriers as all their valleys do, is 19.4 mₑ. At the edge's own wavevector, the next band of its spin lies 0.01 eV higher. Among the states within 0.1 eV of the edge, that vertical distance falls to zero. The other spin's edge lies about 0.88 eV higher.", "The valence band comes within 0.02 eV of its top at the zone-boundary point k = (0.5, 0, 0) too.", "Holes, whose edge lies at the zone-boundary point k = (0.5, 0, −0.5): 380 mₑ along a, 5100 along b and 11000 normal to the ab plane, with a harmonic mean of 1000. Their band comes within 0.02 eV of that edge at the zone-boundary point k = (0.5, 0, 0), where the gap counts as direct. Their density-of-states mass, that of one band with both spins which would hold as many carriers as all their valleys do, is 26.3 mₑ. At the edge's own wavevector, the next band of its spin lies 0.01 eV lower. Among the states within 0.1 eV of the edge, that vertical distance falls to zero. The other spin's edge lies about 1.72 eV lower.", "The gap of these bands, 2.02 eV, is well under HSE06's, 4.75, so their edges may be other states than the real ones, or have other shapes.", "The conduction band may be cerium's 4f, which r²SCAN misplaces.", "The remaining notes are on the crystal's structure and ground state.", "The magnetic order is undecided, since the lowest states are too close to rank with confidence."], "on_the_method": {"known_error": "We have no test on magnets or on bands as narrow as its electrons' and holes', whose masses depend strongly on the functional and the U, and whose real carriers often hop as small polarons."}}, "run_times": {"this_property": ["r²SCAN+U single point with band energies, 5 runs (32 atoms, 100 k-points, spin-polarised): from 2.4 min (bands at 36 k-points) to 4.4 min (bands at 320 k-points) on 16 vCPUs (AMD EPYC), summing to 16 min.", "BoltzTraP2, band interpolation and Boltzmann transport (32 atoms, 8 bands, 45 irreducible k-points): 4 s on 4 vCPUs (Intel Xeon).", "Together these used 4.3 vCPU-hours."]}}